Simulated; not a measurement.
{"formula": "Sc6Ni5", "space_group": "Immm", "property": "plasma frequency and Fermi velocity", "method": {"name": "r²SCAN", "program": "The DFT code and BoltzTraP2 26.3.1", "known_error": "In our tests on 28 metals, its plasma frequencies missed the measured ones by 13% in the median and were mostly too high, most of all in the magnets Fe and FeSn, at 1.7 and 2.6 times the measured."}, "notes": ["BoltzTraP2 interpolated the bands from 1268 irreducible k-points. The sums over the Fermi surface are at 300 K, without spin–orbit coupling. The plasma frequency is Drude's, unscreened. All electrons are taken to have one mean free path λ, which isn't calculated. Correlations that make electrons heavier are left out."], "structure": {"cell": {"a": 4.388, "b": 6.329, "c": 13.263}, "sites": [["Sc", "4g", 0, 0.2523, 0], ["Sc", "8l", 0, 0.2463, 0.3356], ["Ni", "2b", 0, 0.5, 0.5], ["Ni", "4i", 0, 0, 0.1655], ["Ni", "4j", 0.5, 0, 0.3221]], "relaxed_in": "r²SCAN", "starting_structure": "a calculated one from the Alexandria database"}, "values": {"plasma_frequency_eV": 3.4, "rms_fermi_velocity_1e5_m_per_s": 3.31, "resistivity_times_mean_free_path_1e-16_ohm_m2": 15.5, "lowest_plasma_frequency_eV": 2.39, "highest_plasma_frequency_eV": 4.24, "resistivity_times_mean_free_path_along_best_axis_1e-16_ohm_m2": 10.7, "resistivity_times_mean_free_path_along_worst_axis_1e-16_ohm_m2": 27.5}, "ground_state": {"method": "r²SCAN", "program": "dft", "energy_above_hull_meV_per_atom": 31, "magnetic_order": "none"}, "notes_on_the_results": {"notes": ["The plasma frequency is 4.24 eV along b, 3.31 along a and 2.39 along c, with a root mean square of 3.40. On their own k-mesh, these sums have 0.67 states per eV and atom at the Fermi level.", "The resistivity times λ is 10.7 × 10⁻¹⁶ Ω m² along b, 15.6 along a and 27.5 along c, with a harmonic mean of 15.5."]}, "run_times": {"this_property": ["r²SCAN single point with band energies, 8 runs (11 atoms, 243 k-points): from 6 s (bands at 192 k-points) to 23 s (bands at 320 k-points) on 16 vCPUs (AMD EPYC), summing to 2.1 min.", "BoltzTraP2, band interpolation and Boltzmann transport, 4 runs (11 atoms, 7 bands): from 3 s (192 irreducible k-points) to 11 s (1,268 irreducible k-points) on 4 vCPUs (AMD EPYC), summing to 23 s.", "Together these used 36 vCPU-minutes."]}}